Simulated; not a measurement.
{"formula": "Tl3AcAs2O6", "space_group": "P-3m1", "property": "spin–orbit splittings at the band edges", "method": {"name": "r²SCAN with spin–orbit coupling", "program": "dft", "known_error": "In our tests on 11 semiconductors with no atom heavier than tellurium, r²SCAN's split-off energies were typically 5% under the measured ones (in Carrier and Wei, arXiv:cond-mat/0403409), while its gaps are usually too narrow, and its spin splittings have had only one test against measurement (Sakano et al., arXiv:1205.3005)."}, "notes": ["The bands, and so the gap, were made self-consistent with spin–orbit coupling, with no atom moved.", "The crystal has an inversion, which with time reversal keeps every level twofold, so no band's spins are split.", "Coordinates of k are in the reciprocal axes of the conventional cell.", "The remaining notes are on the crystal's structure and ground state.", "The gap in r²SCAN is typically 20 to 30% too narrow, by our tests.", "With spin–orbit coupling a gap in r²SCAN is usually too narrow, so it needn't be nearer the real one than the gap without."], "structure": {"cell": {"a": 6.161, "c": 7.306}, "sites": [["Tl", "1a", 0, 0, 0], ["Tl", "2d", "1/3", "2/3", 0.3279], ["Ac", "1b", 0, 0, 0.5], ["As", "2d", "1/3", "2/3", 0.8126], ["O", "6i", 0.1872, 0.8128, 0.6997]], "relaxed_in": "r²SCAN", "starting_structure": "a calculated one from the Alexandria database"}, "values": {"r²SCAN_gap_without_the_coupling_eV": 3.07, "r²SCAN_gap_with_the_coupling_eV": 2.75, "valence_top_at": "M", "conduction_bottom_at": "near k = (0.34, 0.01, 0.2)", "valence_spin_splitting_meV": 0, "valence_spin_splitting_coefficient_α_eV_Å": 0, "conduction_spin_splitting_meV": 0, "conduction_spin_splitting_coefficient_α_eV_Å": 0}, "ground_state": {"method": "r²SCAN", "program": "dft", "energy_above_hull_meV_per_atom": 61, "magnetic_order": "none"}, "notes_on_the_results": {"notes": ["Without the coupling, neither edge is a threefold level that lies clear of the other bands, so no split-off energy is given."]}, "run_times": {"this_property": ["r²SCAN+SOC single point with band energies (12 atoms, 4×4×4 k-mesh, with a search for the band edges over many further k-points): 4.3 min on 16 vCPUs (Intel Xeon)."]}}